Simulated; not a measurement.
{"material": "YPt₃ on InGaP₂(001)", "family": "metallic compounds on III–V and II–VI semiconductors", "design": {"semiconductor": "InGaP2", "face": "(001)", "contact": "YPt3"}, "name": "YPt₃ on InGaP₂(001)", "semiconductor": "InGaP2", "semiconductor_face": "(001)", "contact": "YPt3", "contact_structure": "relaxed from COD 1537937", "contact_space_group": "Pm-3m", "spin": "none, so any magnetic order is left out", "terminating_element": null, "segregated_element": null, "method": "Periodic cells of alternating semiconductor and contact, each with two interfaces and its own orientation of the contact, which takes the strain. The learned potential PET-MAD chose each cell's endings and arrangement. Our DFT code then relaxed all but the semiconductor's middle in r²SCAN (PAW, 480 eV). A barrier joins r²SCAN's Fermi level to the bulk's HSE06 band edges through the electrostatic potential in that middle, with spin–orbit coupling in the valence edge. It and the interface energy are means of the cell's two interfaces. The interface energy is against the bulk semiconductor and the strained contact, whose strain energy is the learned potential's, at the chemical potentials given, which are in the middle of any range that is left free, and against the pure element for any added atoms. That with no reservoir has each cell at the potentials that favour it least, of those that the two crystals allow with the difference between the two mixed elements held as given. A relaxation has settled once its forces are under 0.12 eV/Å and the next step promises under 0.03 eV, or once they are under 0.35 eV/Å and two steps have gained under 0.03 eV.", "check_against_measurements": {"summary": "This method failed its comparison with measurements on such contacts. Against 47 published barriers of cleanly laid contacts on III–V crystals, nearly all pure metals and two on an antimony-covered face, it was 0.30 eV off (root mean square), and 0.19 eV too low on average. The difference between two contacts on one crystal was 0.22 eV off, which is worse than the 0.17 eV of predicting none, though the difference between two semiconductors under one metal did beat that. These compounds, the ordered alloys and interface energies are unchecked. So these values are this method's, and aren't known to be a real contact's.", "properties": {}}, "notes": ["every interface is clean and at 0 K; the search lets the outer 3 to 4 Å of each crystal mix, which for a reactive metal can take up most or all of the contact, as that may be only 11 Å thick", "the search is short and can miss the lowest arrangement, and the barriers have no image lowering or band bending", "the k-mesh is shifted to leave out the zone's centre, so states at a band's very edge aren't sampled; a negative barrier means that the Fermi level lies in the band, and its size is rough", "VASP supplied the band edges' small steps from the k-mesh to the true extrema, and the spin–orbit shift", "the two mixed elements' chemical potentials differ as the energies of formation of InP and GaP do, or as nearly as the contact allows", "InGaP₂ is an ordered crystal, which stands for the alloy with equal parts"], "caution": "Some of these results are doubtful; see the notes after them.", "electron_barrier_eV": 0.83, "hole_barrier_eV": 0.9, "hse06_band_gap_eV": 1.73, "interface_energy_J_per_m2": 0.02, "interface_energy_with_no_reservoir_J_per_m2": 0.77, "values_are": "means over the cells", "cells_without_a_result": 0, "barrier_standard_error_eV": 0.1, "barrier_standard_error_is": "from the 0.14 eV by which such a contact's cells usually scatter", "chemical_potentials_against_the_elements_eV": {"In": -0.35, "Ga": -0.64, "P": -0.35, "Y": -2.14, "Pt": -0.71}, "cells": [{"contact_face": "(100)", "contact_strains_percent": [-2.3, -2.3], "area_angstrom2": 64.1, "formula": "Ga17In16P37Pt38Y16", "electron_barrier_eV": 0.77, "hole_barrier_eV": 0.96, "interface_energy_J_per_m2": -0.07, "rough_electron_barriers_at_the_semiconductors_upper_and_lower_faces_from_the_field_in_its_middle_eV": [0.87, 0.68], "k_mesh": [4, 4, 1], "largest_force_eV_per_angstrom": 0.034, "relaxation_settled": true, "thickest_mixed_layer_angstrom": 1.4, "contact_atoms": 54, "contact_atoms_over_3.6_angstrom_from_the_semiconductors": 30, "structure_from_the_learned_potential": {"lattice_angstrom": [[8.004, 0.0, 0.0], [0.0, 8.004, 0.0], [3.934, 3.958, 39.726]], "species": ["Pt", "Pt", "Pt", "Pt", "Pt", "Pt", "Pt", "Pt", "P", "Ga", "Pt", "Pt", "Y", "Y", "Y", "Y", "P", "P", "P", "P", "In", "In", "In", "In", "P", "P", "P", "P", "Ga", "Ga", "Ga", "Ga", "P", "P", "P", "P", "In", "In", "In", "In", "P", "P", "P", "P", "Ga", "Ga", "Ga", "Ga", "P", "P", "P", "P", "In", "In", "In", "In", "P", "P", "P", "P", "Ga", "Ga", "Ga", "Ga", "P", "P", "P", "P", "In", "In", "In", "In", "P", "P", "P", "P", "Ga", "Ga", "Ga", "Ga", "P", "P", "P", "P", "Y", "Y", "Y", "Y", "Pt", "Pt", "Pt", "Pt", "Pt", "Pt", "Pt", "Pt", "Pt", "Pt", "Pt", "Pt", "Pt", "Pt", "Pt", "Pt", "Y", "Y", "Y", "Y", "Pt", "Pt", "Pt", "Pt", "Pt", "Pt", "Pt", "Pt", "Pt", "Pt", "Pt", "Pt", "Y", "Y", "Y", "Y"], "cartesian_positions_angstrom": [[3.998, 4.006, -15.599], [1.947, 6.063, -15.588], [7.899, 4.007, -15.595], [1.946, 1.951, -15.586], [-0.004, 0.005, -15.545], [5.951, 2.053, -15.546], [3.897, 0.006, -15.544], [5.952, 5.961, -15.545], [1.946, 4.008, -14.543], [5.949, 0.006, -14.214], [5.928, 4.006, -13.651], [1.928, 0.006, -13.627], [0.015, 5.934, -13.09], [0.017, 2.082, -13.087], [3.889, 5.952, -13.092], [3.887, 2.064, -13.092], [6.047, 0.008, -11.788], [2.009, 4.009, -11.674], [6.097, 4.005, -11.41], [2.14, 8.006, -11.377], [5.993, 1.952, -9.908], [5.994, 6.062, -9.913], [2.002, 2.098, -9.876], [1.996, 5.914, -9.872], [7.989, 6.02, -8.337], [7.993, 1.994, -8.34], [4.01, 6.017, -8.333], [4.009, 1.997, -8.33], [0.014, 0.007, -7.015], [-0.021, 4.006, -7.029], [3.996, 8.008, -7.012], [4.032, 4.009, -7.022], [6.008, 0.0, -5.726], [6.009, 4.002, -5.71], [2.004, 8.004, -5.714], [2.004, 4.002, -5.745], [6.003, 6.003, -4.164], [6.003, 2.001, -4.164], [2.001, 6.003, -4.164], [2.001, 2.001, -4.164], [8.004, 6.003, -2.616], [0.0, 2.001, -2.616], [4.002, 6.003, -2.616], [4.002, 2.001, -2.616], [0.0, 0.0, -1.308], [0.0, 4.002, -1.308], [4.002, 8.004, -1.308], [4.002, 4.002, -1.308], [6.003, 0.0, 0.0], [6.003, 4.002, 0.0], [2.001, 8.004, 0.0], [2.001, 4.002, 0.0], [6.003, 6.003, 1.549], [6.003, 2.001, 1.549], [2.001, 6.003, 1.549], [2.001, 2.001, 1.549], [8.004, 6.003, 3.098], [0.0, 2.001, 3.098], [4.002, 6.003, 3.098], [4.002, 2.001, 3.098], [0.0, 0.0, 4.406], [0.0, 4.002, 4.406], [4.002, 8.004, 4.406], [4.002, 4.002, 4.406], [6.004, -0.006, 5.713], [6.004, 3.996, 5.713], [2.002, 7.998, 5.713], [2.001, 3.996, 5.713], [1.997, 1.995, 7.26], [5.999, 5.997, 7.26], [1.997, 5.997, 7.261], [5.999, 1.995, 7.261], [3.998, 5.993, 8.817], [8.0, 1.99, 8.817], [3.997, 1.991, 8.817], [-0.005, 5.992, 8.818], [4.022, 3.992, 10.15], [4.023, 7.995, 10.15], [0.021, 3.992, 10.15], [0.021, -0.01, 10.15], [2.01, 4.006, 11.512], [6.012, 4.005, 11.512], [2.01, -0.002, 11.511], [6.012, 0.009, 11.511], [3.87, 5.962, 13.202], [7.872, 1.96, 13.204], [7.875, 5.963, 13.203], [3.873, 1.961, 13.204], [5.872, 7.961, 13.771], [1.87, 3.96, 13.772], [5.873, 3.962, 13.772], [1.871, 7.965, 13.772], [5.884, 1.961, 15.644], [1.882, 5.963, 15.645], [7.888, 7.963, 15.645], [3.886, 3.961, 15.647], [1.882, 1.96, 15.646], [5.884, 5.962, 15.646], [7.887, 3.961, 15.647], [3.885, 7.963, 15.646], [5.888, 7.966, 17.776], [5.888, 3.965, 17.78], [1.886, 7.967, 17.78], [1.886, 3.964, 17.774], [3.886, 5.964, 17.767], [3.887, 1.96, 17.767], [7.887, 5.964, 17.767], [7.886, 1.96, 17.767], [3.887, 7.964, 19.88], [3.884, 3.962, 19.872], [7.888, 7.964, 19.88], [7.892, 3.962, 19.871], [5.887, 5.963, 19.879], [5.887, 1.961, 19.879], [1.885, 5.96, 19.871], [1.885, 1.963, 19.871], [5.889, 7.966, 21.95], [5.888, 3.962, 21.961], [1.884, 7.964, 21.962], [1.887, 3.964, 21.998], [3.875, 5.951, 21.967], [3.873, 1.972, 21.967], [7.899, 5.949, 21.968], [7.9, 1.975, 21.968]]}, "structure_relaxed_in_r2scan": {"lattice_angstrom": [[8.004, 0.0, 0.0], [0.0, 8.004, 0.0], [3.945, 3.96, 39.72]], "species": ["Pt", "Pt", "Pt", "Pt", "Pt", "Pt", "Pt", "Pt", "P", "Ga", "Pt", "Pt", "Y", "Y", "Y", "Y", "P", "P", "P", "P", "In", "In", "In", "In", "P", "P", "P", "P", "Ga", "Ga", "Ga", "Ga", "P", "P", "P", "P", "In", "In", "In", "In", "P", "P", "P", "P", "Ga", "Ga", "Ga", "Ga", "P", "P", "P", "P", "In", "In", "In", "In", "P", "P", "P", "P", "Ga", "Ga", "Ga", "Ga", "P", "P", "P", "P", "In", "In", "In", "In", "P", "P", "P", "P", "Ga", "Ga", "Ga", "Ga", "P", "P", "P", "P", "Y", "Y", "Y", "Y", "Pt", "Pt", "Pt", "Pt", "Pt", "Pt", "Pt", "Pt", "Pt", "Pt", "Pt", "Pt", "Pt", "Pt", "Pt", "Pt", "Y", "Y", "Y", "Y", "Pt", "Pt", "Pt", "Pt", "Pt", "Pt", "Pt", "Pt", "Pt", "Pt", "Pt", "Pt", "Y", "Y", "Y", "Y"], "cartesian_positions_angstrom": [[3.994, 4.007, -15.594], [1.949, 6.058, -15.579], [7.899, 4.007, -15.596], [1.949, 1.956, -15.578], [-0.001, 0.005, -15.561], [5.951, 2.05, -15.552], [3.897, 0.005, -15.554], [5.951, 5.964, -15.552], [1.942, 4.008, -14.564], [5.954, 0.005, -14.198], [5.926, 4.006, -13.639], [1.924, 0.004, -13.62], [0.016, 5.94, -13.122], [0.016, 2.074, -13.122], [3.904, 5.963, -13.13], [3.903, 2.05, -13.13], [6.069, 0.002, -11.769], [2.022, 4.002, -11.684], [6.183, 4.005, -11.409], [2.212, 8.005, -11.373], [5.985, 1.949, -9.936], [5.985, 6.059, -9.936], [1.99, 2.096, -9.892], [1.99, 5.909, -9.893], [7.982, 6.016, -8.35], [7.981, 1.99, -8.35], [4.003, 6.01, -8.345], [4.004, 1.995, -8.345], [0.008, 0.001, -7.026], [-0.026, 4.003, -7.041], [3.994, 8.005, -7.025], [4.026, 4.003, -7.032], [6.002, 0.0, -5.721], [6.004, 4.002, -5.708], [2.0, 8.004, -5.714], [1.998, 4.002, -5.741], [6.003, 6.003, -4.164], [6.003, 2.001, -4.164], [2.001, 6.003, -4.164], [2.001, 2.001, -4.164], [8.004, 6.003, -2.616], [0.0, 2.001, -2.616], [4.002, 6.003, -2.616], [4.002, 2.001, -2.616], [0.0, 0.0, -1.308], [0.0, 4.002, -1.308], [4.002, 8.004, -1.308], [4.002, 4.002, -1.308], [6.003, 0.0, 0.0], [6.003, 4.002, 0.0], [2.001, 8.004, 0.0], [2.001, 4.002, 0.0], [6.003, 6.003, 1.549], [6.003, 2.001, 1.549], [2.001, 6.003, 1.549], [2.001, 2.001, 1.549], [8.004, 6.003, 3.098], [0.0, 2.001, 3.098], [4.002, 6.003, 3.098], [4.002, 2.001, 3.098], [0.0, 0.0, 4.406], [0.0, 4.002, 4.406], [4.002, 8.004, 4.406], [4.002, 4.002, 4.406], [6.001, -0.002, 5.714], [6.0, 4.0, 5.713], [1.998, 8.002, 5.713], [1.998, 4.0, 5.714], [1.986, 1.998, 7.269], [5.988, 6.0, 7.268], [1.986, 6.001, 7.27], [5.989, 1.999, 7.27], [3.986, 5.997, 8.822], [7.988, 1.995, 8.823], [3.985, 1.995, 8.822], [-0.017, 5.997, 8.822], [3.992, 3.996, 10.16], [3.992, 7.998, 10.16], [-0.011, 3.996, 10.16], [-0.011, -0.007, 10.159], [1.98, 3.998, 11.528], [5.982, 3.988, 11.515], [1.981, -0.02, 11.516], [5.982, -0.005, 11.526], [3.897, 5.966, 13.384], [7.898, 1.963, 13.385], [7.9, 5.966, 13.385], [3.898, 1.964, 13.385], [5.896, 7.964, 13.766], [1.894, 3.962, 13.768], [5.898, 3.963, 13.752], [1.896, 7.966, 13.753], [5.901, 1.966, 15.657], [1.9, 5.969, 15.655], [7.903, 7.967, 15.678], [3.902, 3.965, 15.676], [1.9, 1.959, 15.655], [5.901, 5.962, 15.656], [7.9, 3.965, 15.677], [3.9, 7.967, 15.679], [5.901, 7.968, 17.802], [5.9, 3.966, 17.786], [1.898, 7.968, 17.784], [1.898, 3.966, 17.79], [3.898, 5.966, 17.779], [3.898, 1.966, 17.78], [7.902, 5.966, 17.779], [7.902, 1.966, 17.779], [3.884, 7.967, 19.879], [3.897, 3.966, 19.878], [7.911, 7.967, 19.879], [7.899, 3.966, 19.878], [5.898, 5.959, 19.87], [5.898, 1.972, 19.87], [1.895, 5.965, 19.873], [1.895, 1.966, 19.873], [5.896, 7.967, 21.949], [5.897, 3.965, 21.997], [1.892, 7.967, 22.003], [1.894, 3.965, 22.025], [3.884, 5.955, 21.95], [3.884, 1.976, 21.949], [7.906, 5.954, 21.951], [7.907, 1.976, 21.951]]}}, {"contact_face": "(100)", "contact_strains_percent": [-2.3, -2.3], "area_angstrom2": 80.1, "formula": "Ga20In20P46Pt57Y20", "electron_barrier_eV": 0.89, "hole_barrier_eV": 0.84, "interface_energy_J_per_m2": 0.12, "k_mesh": [4, 4, 1], "largest_force_eV_per_angstrom": 0.101, "relaxation_settled": true, "thickest_mixed_layer_angstrom": 2.3, "contact_atoms": 77, "contact_atoms_over_3.6_angstrom_from_the_semiconductors": 45, "structure_from_the_learned_potential": {"lattice_angstrom": [[4.002, 8.004, 0.0], [-8.004, 4.002, 0.0], [-4.263, -1.035, 41.098]], "species": ["Pt", "Pt", "Pt", "Y", "Y", "Pt", "Y", "Y", "Y", "P", "P", "P", "P", "Pt", "Pt", "Pt", "Pt", "Pt", "Pt", "Pt", "Pt", "P", "In", "In", "In", "In", "In", "P", "P", "P", "P", "P", "Ga", "Ga", "Ga", "Ga", "Ga", "P", "P", "P", "P", "P", "In", "In", "In", "In", "In", "P", "P", "P", "P", "P", "Ga", "Ga", "Ga", "Ga", "Ga", "P", "P", "P", "P", "P", "In", "In", "In", "In", "In", "P", "P", "P", "P", "P", "Ga", "Ga", "Ga", "Ga", "Ga", "P", "P", "P", "P", "P", "In", "In", "In", "In", "In", "P", "P", "P", "P", "P", "Ga", "Ga", "Ga", "Ga", "Ga", "P", "P", "P", "P", "P", "Pt", "Y", "Y", "Y", "Y", "Y", "Pt", "Pt", "Pt", "Pt", "P", "Pt", "Pt", "Pt", "Pt", "Pt", "Pt", "Pt", "Pt", "Pt", "Pt", "Pt", "Pt", "Pt", "Pt", "Pt", "Y", "Y", "Y", "Y", "Y", "Pt", "Pt", "Pt", "Pt", "Pt", "Pt", "Pt", "Pt", "Pt", "Pt", "Pt", "Pt", "Pt", "Pt", "Pt", "Y", "Y", "Y", "Y", "Y", "Pt", "Pt", "Pt", "Pt", "Pt", "Pt", "Pt", "Pt", "Pt", "Pt"], "cartesian_positions_angstrom": [[-4.02, 6.742, -14.955], [-1.599, 3.535, -14.879], [-7.211, 4.445, -14.888], [1.217, 3.304, -14.828], [2.023, 8.665, -14.792], [-0.787, 9.102, -14.804], [-1.139, 6.352, -14.742], [-3.666, 9.569, -14.694], [-4.461, 3.931, -14.589], [-0.844, 4.182, -12.728], [-4.397, 7.14, -12.719], [0.062, 8.41, -12.661], [0.431, 1.121, -12.674], [0.662, 6.058, -12.519], [-2.772, 2.554, -12.287], [-2.581, 11.108, -12.267], [-2.939, 5.373, -12.238], [-4.708, 9.31, -12.059], [1.271, 3.264, -12.015], [-2.127, 8.214, -12.027], [2.508, 8.068, -11.923], [-4.566, 3.85, -11.478], [-2.012, 6.459, -9.949], [-5.833, 5.823, -9.931], [-2.083, 9.826, -9.887], [1.968, 6.29, -9.89], [-1.996, 1.715, -9.854], [0.065, 1.97, -8.394], [-0.04, 6.037, -8.379], [-0.028, 9.974, -8.346], [-3.929, 6.05, -8.29], [-4.047, 10.004, -8.288], [-3.967, 3.996, -7.049], [-4.036, 8.02, -6.974], [0.022, 0.009, -7.005], [0.0, 3.994, -7.086], [-0.012, 8.01, -6.998], [-5.97, 4.006, -5.724], [1.963, 4.006, -5.715], [2.006, 8.005, -5.716], [-1.978, 3.992, -5.738], [-2.011, 8.004, -5.699], [-2.001, 10.005, -4.164], [-6.003, 6.003, -4.164], [2.001, 6.003, -4.164], [-2.001, 2.001, -4.164], [-2.001, 6.003, -4.164], [0.0, 10.005, -2.616], [-4.002, 6.003, -2.616], [-4.002, 10.005, -2.616], [0.0, 2.001, -2.616], [0.0, 6.003, -2.616], [-4.002, 4.002, -1.308], [-4.002, 8.004, -1.308], [0.0, 0.0, -1.308], [0.0, 4.002, -1.308], [0.0, 8.004, -1.308], [-6.003, 4.002, 0.0], [2.001, 4.002, 0.0], [2.001, 8.004, 0.0], [-2.001, 4.002, 0.0], [-2.001, 8.004, 0.0], [-2.001, 10.005, 1.549], [-6.003, 6.003, 1.549], [2.001, 6.003, 1.549], [-2.001, 2.001, 1.549], [-2.001, 6.003, 1.549], [0.0, 10.005, 3.098], [-4.002, 6.003, 3.098], [-4.002, 10.005, 3.098], [0.0, 2.001, 3.098], [0.0, 6.003, 3.098], [-4.002, 4.002, 4.406], [-4.002, 8.004, 4.406], [0.0, 0.0, 4.406], [0.0, 4.002, 4.406], [0.0, 8.004, 4.406], [-6.012, 4.013, 5.716], [1.994, 3.961, 5.734], [2.005, 8.018, 5.68], [-1.976, 4.01, 5.697], [-2.015, 7.981, 5.749], [1.897, 6.018, 7.194], [-1.834, 2.009, 7.224], [-2.059, 10.019, 7.265], [-2.046, 5.96, 7.302], [-6.0, 5.97, 7.333], [-3.9, 2.021, 8.614], [-4.15, 10.089, 8.742], [-0.027, 5.947, 8.84], [-4.011, 5.916, 8.92], [0.039, 1.946, 9.001], [0.004, 8.066, 9.904], [-4.096, 8.078, 9.996], [-3.933, 3.788, 10.168], [0.11, 3.998, 10.3], [-4.02, 11.893, 10.371], [-2.011, 8.616, 10.969], [-1.968, 10.779, 11.498], [-5.802, 7.665, 11.597], [-2.019, 3.944, 11.643], [1.556, 7.95, 11.659], [-0.71, 1.699, 12.258], [-5.539, 5.363, 13.352], [3.385, 6.878, 13.454], [0.128, 4.538, 13.471], [-2.25, 7.696, 13.536], [-3.184, 2.109, 13.54], [-2.721, 4.918, 13.709], [0.579, 7.299, 13.748], [-5.074, 8.15, 13.783], [-1.877, 10.571, 13.806], [-0.276, 1.734, 14.581], [-3.886, 6.493, 15.687], [-1.05, 6.12, 15.708], [1.353, 2.942, 15.746], [-1.503, 3.357, 15.752], [-7.06, 4.111, 15.761], [-3.482, 9.314, 15.736], [2.109, 8.507, 15.764], [-0.679, 8.922, 15.75], [-4.28, 3.749, 15.757], [1.734, 5.727, 15.761], [-2.658, 4.924, 17.883], [-5.076, 8.109, 17.885], [0.534, 7.338, 17.893], [-1.885, 10.526, 17.886], [-0.264, 1.722, 17.975], [-2.276, 7.711, 17.86], [3.328, 6.906, 17.908], [-3.087, 2.13, 17.908], [-5.454, 5.321, 17.91], [0.134, 4.542, 17.903], [-1.077, 6.128, 19.999], [-3.471, 9.309, 19.988], [2.129, 8.522, 19.997], [-4.272, 3.722, 20.0], [1.339, 2.928, 19.997], [-3.862, 6.524, 19.996], [1.731, 5.724, 20.002], [-0.681, 8.916, 19.982], [-7.068, 4.106, 19.999], [-1.473, 3.336, 20.004], [-2.671, 4.923, 22.124], [-5.071, 8.135, 22.105], [0.538, 7.325, 22.087], [-1.882, 10.517, 22.091], [-0.267, 1.716, 22.08], [-2.27, 7.728, 22.105], [3.332, 6.912, 22.113], [-3.074, 2.117, 22.084], [-5.484, 5.327, 22.09], [0.146, 4.526, 22.098], [-1.068, 6.094, 24.232], [-3.487, 9.316, 24.282], [2.134, 8.521, 24.19], [-4.273, 3.751, 24.197], [1.344, 2.931, 24.225], [-3.852, 6.5, 24.208], [1.727, 5.711, 24.304], [-0.671, 8.929, 24.2], [-7.075, 4.111, 24.231], [-1.468, 3.359, 24.202]]}, "structure_relaxed_in_r2scan": {"lattice_angstrom": [[4.002, 8.004, 0.0], [-8.004, 4.002, 0.0], [-4.234, -1.044, 41.075]], "species": ["Pt", "Pt", "Pt", "Y", "Y", "Pt", "Y", "Y", "Y", "P", "P", "P", "P", "Pt", "Pt", "Pt", "Pt", "Pt", "Pt", "Pt", "Pt", "P", "In", "In", "In", "In", "In", "P", "P", "P", "P", "P", "Ga", "Ga", "Ga", "Ga", "Ga", "P", "P", "P", "P", "P", "In", "In", "In", "In", "In", "P", "P", "P", "P", "P", "Ga", "Ga", "Ga", "Ga", "Ga", "P", "P", "P", "P", "P", "In", "In", "In", "In", "In", "P", "P", "P", "P", "P", "Ga", "Ga", "Ga", "Ga", "Ga", "P", "P", "P", "P", "P", "In", "In", "In", "In", "In", "P", "P", "P", "P", "P", "Ga", "Ga", "Ga", "Ga", "Ga", "P", "P", "P", "P", "P", "Pt", "Y", "Y", "Y", "Y", "Y", "Pt", "Pt", "Pt", "Pt", "P", "Pt", "Pt", "Pt", "Pt", "Pt", "Pt", "Pt", "Pt", "Pt", "Pt", "Pt", "Pt", "Pt", "Pt", "Pt", "Y", "Y", "Y", "Y", "Y", "Pt", "Pt", "Pt", "Pt", "Pt", "Pt", "Pt", "Pt", "Pt", "Pt", "Pt", "Pt", "Pt", "Pt", "Pt", "Y", "Y", "Y", "Y", "Y", "Pt", "Pt", "Pt", "Pt", "Pt", "Pt", "Pt", "Pt", "Pt", "Pt"], "cartesian_positions_angstrom": [[-4.034, 6.766, -14.9], [-1.634, 3.553, -14.817], [-7.243, 4.441, -14.86], [1.193, 3.326, -14.837], [1.993, 8.673, -14.808], [-0.812, 9.137, -14.721], [-1.144, 6.377, -14.752], [-3.712, 9.594, -14.684], [-4.493, 3.965, -14.585], [-0.832, 4.235, -12.721], [-4.393, 7.141, -12.671], [0.082, 8.325, -12.667], [0.434, 1.092, -12.664], [0.777, 5.994, -12.588], [-2.772, 2.572, -12.32], [-2.533, 11.096, -12.277], [-2.93, 5.356, -12.273], [-4.623, 9.318, -12.004], [1.236, 3.237, -12.004], [-2.088, 8.21, -12.052], [2.489, 8.084, -11.923], [-4.557, 3.864, -11.445], [-2.004, 6.431, -9.98], [-5.836, 5.8, -9.922], [-2.08, 9.799, -9.896], [1.972, 6.317, -9.895], [-2.001, 1.737, -9.865], [0.061, 1.978, -8.393], [-0.037, 6.018, -8.391], [-0.028, 9.973, -8.342], [-3.922, 6.058, -8.295], [-4.041, 9.996, -8.287], [-3.968, 3.998, -7.05], [-4.033, 8.019, -6.972], [0.02, 0.006, -7.013], [0.0, 3.992, -7.084], [-0.015, 7.997, -7.009], [-5.974, 4.007, -5.725], [1.964, 4.007, -5.711], [2.002, 8.004, -5.718], [-1.98, 3.992, -5.734], [-2.009, 8.003, -5.697], [-2.001, 10.005, -4.164], [-6.003, 6.003, -4.164], [2.001, 6.003, -4.164], [-2.001, 2.001, -4.164], [-2.001, 6.003, -4.164], [0.0, 10.005, -2.616], [-4.002, 6.003, -2.616], [-4.002, 10.005, -2.616], [0.0, 2.001, -2.616], [0.0, 6.003, -2.616], [-4.002, 4.002, -1.308], [-4.002, 8.004, -1.308], [0.0, 0.0, -1.308], [0.0, 4.002, -1.308], [0.0, 8.004, -1.308], [-6.003, 4.002, 0.0], [2.001, 4.002, 0.0], [2.001, 8.004, 0.0], [-2.001, 4.002, 0.0], [-2.001, 8.004, 0.0], [-2.001, 10.005, 1.549], [-6.003, 6.003, 1.549], [2.001, 6.003, 1.549], [-2.001, 2.001, 1.549], [-2.001, 6.003, 1.549], [0.0, 10.005, 3.098], [-4.002, 6.003, 3.098], [-4.002, 10.005, 3.098], [0.0, 2.001, 3.098], [0.0, 6.003, 3.098], [-4.002, 4.002, 4.406], [-4.002, 8.004, 4.406], [0.0, 0.0, 4.406], [0.0, 4.002, 4.406], [0.0, 8.004, 4.406], [-6.017, 4.013, 5.717], [1.989, 3.959, 5.734], [2.003, 8.024, 5.687], [-1.98, 4.002, 5.7], [-2.016, 7.978, 5.745], [1.89, 6.016, 7.197], [-1.836, 2.01, 7.25], [-2.065, 10.014, 7.263], [-2.052, 5.954, 7.306], [-6.022, 5.966, 7.348], [-3.918, 2.012, 8.618], [-4.153, 10.081, 8.744], [-0.033, 5.938, 8.839], [-4.028, 5.891, 8.905], [0.022, 1.948, 9.036], [0.005, 8.05, 9.906], [-4.119, 8.041, 9.971], [-3.945, 3.783, 10.169], [0.082, 4.014, 10.319], [-4.043, 11.855, 10.398], [-2.034, 8.572, 10.941], [-1.983, 10.726, 11.503], [-5.813, 7.641, 11.599], [-2.051, 3.94, 11.638], [1.577, 7.938, 11.652], [-0.698, 1.697, 12.225], [-5.529, 5.381, 13.409], [3.408, 6.903, 13.503], [0.127, 4.555, 13.5], [-2.247, 7.727, 13.537], [-3.145, 2.124, 13.584], [-2.714, 4.936, 13.686], [0.579, 7.314, 13.717], [-5.065, 8.175, 13.751], [-1.852, 10.587, 13.784], [-0.256, 1.743, 14.54], [-3.878, 6.507, 15.66], [-1.038, 6.135, 15.69], [1.359, 2.952, 15.755], [-1.486, 3.367, 15.756], [-7.049, 4.122, 15.758], [-3.472, 9.319, 15.724], [2.136, 8.52, 15.775], [-0.661, 8.926, 15.734], [-4.271, 3.758, 15.747], [1.745, 5.746, 15.754], [-2.639, 4.927, 17.855], [-5.073, 8.108, 17.859], [0.555, 7.354, 17.873], [-1.876, 10.537, 17.858], [-0.259, 1.73, 17.95], [-2.265, 7.721, 17.834], [3.341, 6.909, 17.895], [-3.08, 2.142, 17.893], [-5.44, 5.327, 17.894], [0.142, 4.558, 17.896], [-1.068, 6.141, 19.992], [-3.464, 9.318, 19.979], [2.14, 8.527, 19.996], [-4.265, 3.73, 19.993], [1.341, 2.93, 19.995], [-3.857, 6.532, 19.985], [1.738, 5.729, 19.994], [-0.674, 8.925, 19.975], [-7.062, 4.114, 19.994], [-1.465, 3.342, 20.001], [-2.668, 4.926, 22.116], [-5.063, 8.141, 22.116], [0.542, 7.331, 22.104], [-1.878, 10.519, 22.103], [-0.261, 1.715, 22.102], [-2.271, 7.736, 22.098], [3.338, 6.914, 22.111], [-3.068, 2.12, 22.08], [-5.481, 5.331, 22.087], [0.155, 4.533, 22.092], [-1.067, 6.096, 24.215], [-3.494, 9.331, 24.301], [2.142, 8.515, 24.201], [-4.273, 3.752, 24.182], [1.344, 2.942, 24.234], [-3.852, 6.508, 24.19], [1.732, 5.712, 24.311], [-0.674, 8.937, 24.192], [-7.078, 4.115, 24.241], [-1.459, 3.366, 24.188]]}}], "notes_on_the_results": {"notes": ["in cells 1 and 2 the two interfaces together are rich in the semiconductor's anions, as the search could choose among a face's endings and add atoms; a real contact with fewer to draw on could have another barrier", "in 1 of its 2 cells the two crystals have mixed, so the interface isn't abrupt: the barrier there is that of the mixed layer found, and not of the contact's own crystal and face, and the interface energy includes the heat of that reaction, as far as this thin cell and short search let it go", "the search could add or remove atoms at the chemical potentials given, as if from a reservoir, and the interface energy includes what that gained; had the two crystals been their only source, with pure elements left over or the alloy's proportions shifted, the same cells would give 0.77 J/m², or less if those elements reacted in turn", "along (001) this ordered alloy is a stack of pure planes, and the search tried only three of each face's four endings, so which parent compound's layer meets the contact, and a surplus of up to a plane, may come from that limit or from only a slight preference"]}, "run_times": ["structure search with the learned potential PET-MAD, 2 runs (124 to 163 atoms): 849 to 1,067 s each on 16 vCPUs (AMD EPYC).", "r²SCAN relaxation in our DFT code, 2 runs (124 to 163 atoms): 194 to 398 s each on 16 vCPUs (AMD EPYC, Intel Xeon).", "r²SCAN single point in our DFT code (124 atoms): 589 s on 16 vCPUs (AMD EPYC).", "r²SCAN single point in our DFT code (163 atoms): 148 s on 60 vCPUs (AMD EPYC)."]}